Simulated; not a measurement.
{"formula": "Pb3Pa2Se8", "space_group": "C2/m", "property": "refractive index and optical absorption", "method": {"name": "r²SCAN+rVV10 by independent particles, moved to HSE06's gap, without excitons, local fields, phonons or spin–orbit coupling", "program": "dft", "known_error": "In our tests on 54 crystals with direct gaps over 1.2 eV, it missed the refractive index measured below the gap by 3% on average, while Abbe numbers were about a quarter too high, and absorption near the edge was often only half the measured."}, "notes": ["If p, d or f levels of Pb and Pa form a band edge, spin–orbit coupling mixes them, which can brighten a weak or forbidden transition, though not one that parity forbids. r²SCAN+rVV10 misplaces the f levels of Pa, so the transitions from or to them are unreliable.", "The onsets share the error of HSE06's gap. In our three tests on gaps that end in an empty f level, HSE06 without spin–orbit coupling lay 0 to 1.1 eV above the measured optical gap.", "Coordinates of k are in the reciprocal axes of the conventional cell.", "The remaining notes are on the crystal's structure and ground state.", "Few compounds of Pa have been made, so a missing competing phase is likelier than usual.", "The ground state's two gaps alone don't show whether spin–orbit coupling has inverted the bands.", "Without spin–orbit coupling, the gap in r²SCAN+rVV10 of a compound of Pb, Bi or Po can be far wider than the real one, as it is in PbTe and Bi₂Te₃.", "With spin–orbit coupling a gap in r²SCAN+rVV10 is usually too narrow, unless the bands are inverted, so it needn't be nearer the real one than the gap without."], "caution": "Some of these results are doubtful; see the notes after them.", "structure": {"cell": {"a": 14.749, "b": 8.49, "c": 6.87, "beta": 108.21}, "sites": [["Pb", "2a", 0, 0, 0], ["Pb", "4h", 0, 0.2583, 0.5], ["Pa", "4i", 0.2555, 0, 0.5187], ["Se", "4i", 0.1368, 0, 0.7471], ["Se", "4i", 0.3638, 0, 0.27], ["Se", "8j", 0.1432, 0.2379, 0.2623]], "relaxed_in": "r²SCAN+rVV10", "starting_structure": "a calculated one from the Alexandria database"}, "values": {"refractive_index_at_long_wavelengths": 2.91, "electronic_permittivity": 8.45, "refractive_index_at_589_nm": 3.45, "refractive_index_at_589_nm_by_polarisation": {"nearly perpendicular to the ab plane": 2.96, "along b": 3.44, "at 6° from a": 3.88}, "birefringence_at_long_wavelengths": 0.516, "birefringence_at_589_nm": 0.914, "abbe_number": null, "onset_of_direct_absorption_at_1_per_μm_eV": 2.01, "onset_above_band_gap_eV": 0.47, "onset_of_direct_absorption_at_10_per_μm_eV": 2.5, "direct_absorption_at_589_nm_per_μm": 1.9, "efficiency_of_an_ideal_solar_cell_0.5_μm_thick_by_direct_absorption_percent": 17.2}, "ground_state": {"method": "r²SCAN+rVV10", "program": "dft", "energy_above_hull_meV_per_atom": 74, "magnetic_order": "none"}, "notes_on_the_results": {"notes": ["Every transition is moved up by 0.69 eV, which makes the least direct gap 1.63 eV, as in HSE06. The band gap in HSE06 is 1.53 eV, and without phonons nothing is absorbed between the two.", "The transition across r²SCAN+rVV10's least direct gap, at the zone-boundary point k = (1, 0, 0), is forbidden or nearly so: its Kane energy 2|p|²/m is under 0.01 eV. The first transition at that point whose mean Kane energy is 1 eV or more lies 2.13 eV higher.", "Direct absorption that is under 1 per μm, but can still matter in a thick piece, begins at the least direct gap of 1.63 eV.", "The polarisations' onsets lie close together: their spread, from where one reaches 1 per μm to where all do, is 0.05 eV.", "Up to 9 eV, the mean ε₂, smoothed by 0.1 eV, has peaks of 8.2 at 3.3 eV and 15 at 5.0 eV.", "Light of 589 nm lies above the direct gap, so the index there is the real part of a complex one, which we haven't tested and which can change fast with the wavelength. The mean index rises by 0.4935 from 656 to 486 nm, for an Abbe number of 5.0, which doesn't count, since the crystal absorbs at or near those wavelengths.", "Sunlight (AM1.5G) offers 27.9 mA/cm² above the band gap of 1.53 eV, of which a film 500 nm thick on a mirror, with no reflection at its front, absorbs 15.3 by direct transitions. With only the radiative loss of a perfect absorber with that gap, a film's efficiency would be 17.2%.", "Spin–orbit coupling, which is left out, narrows the least direct gap by 0.41 eV, and may move the onsets by as much. The absorption at 589 nm could then be much stronger. A solar cell's efficiency could be far from this one."]}, "run_times": {"this_property": ["HSE06 single point with band energies (13 atoms, 48 k-points, bands at 5 k-points): 5.3 min on 32 vCPUs (Intel Xeon).", "r²SCAN+rVV10 single point with independent-particle optics (13 atoms, 105 k-points, 194 bands, k·p interpolation between the k-points): 72 s on 16 vCPUs (Intel Xeon).", "r²SCAN+rVV10 single point with independent-particle optics (13 atoms, 105 k-points, 1 k-point for the optics, 46 empty bands): 20 s on 16 vCPUs (AMD EPYC).", "Together these used 3.2 vCPU-hours."]}}